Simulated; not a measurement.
{"formula": "CaGaIrO6", "space_group": "P-31c", "property": "Mössbauer parameters", "of": {"nucleus": "193Ir"}, "method": {"name": "r²SCAN", "program": "dft", "known_error": "These runs use the DFT code's usual PAW data, as the ground state did."}, "notes": ["The hyperfine field rests on the calculated magnetic order, leaves out its orbital and dipolar parts, which can be as large, and isn't given as a value. It has hardly been tested at this nucleus, and may be several times off.", "Spin–orbit coupling is left out, which can move the gradients at and beside Ir. In our tests it moved some heavy elements' by next to nothing, and Bi's in Bi₂Se₃ by over half.", "The gradients are those of the magnetic state, whose order, uneven filling of the orbitals or slight distortion can give a site a gradient or an asymmetry that the structure's symmetry forbids.", "The gradient at Ir depends on how its open d shell is filled, which spin–orbit coupling, left out here, can change. In our tests on four salts of Fe with nearly degenerate d orbitals, the splittings were mostly 1.6 to 3 times too large.", "The remaining notes are on the crystal's structure and ground state.", "Without a U, r²SCAN can turn an insulating oxide or halide with moments into a metal.", "The magnetic orders were compared without spin–orbit coupling, which is strong on Ir, and can change which is lowest.", "r²SCAN can give a metal moments that are too large, or that the real one lacks, and can choose the wrong order."], "caution": "The crystal's structure or ground state is in some doubt; see the notes after the results.", "structure": {"cell": {"a": 5.109, "c": 9.971}, "sites": [["Ca", "2b", 0, 0, 0], ["Ga", "2c", "1/3", "2/3", 0.25], ["Ir", "2d", "2/3", "1/3", 0.25], ["O", "12i", 0.0109, 0.373, 0.6447]], "relaxed_in": "r²SCAN", "starting_structure": "a calculated one from the Alexandria database"}, "values": {"sites": {"Ir": {"isomer_shift_mm_per_s": 1.54, "quadrupole_splitting_mm_per_s": 1.48, "Vzz_1e21_V_per_m2": 9.17, "asymmetry": 0.55, "Vzz_axis": "towards a neighbouring O", "contact_hyperfine_field_T": null}}}, "ground_state": {"method": "r²SCAN", "program": "dft", "energy_above_hull_meV_per_atom": 85, "magnetic_order": "antiferromagnetic"}, "notes_on_the_results": {"notes": ["The parameters are for atoms at rest. Velocities are for the γ ray of 73 keV. The splitting has the sign of eQVzz, for the ground level's tabulated quadrupole moment Q of +751 mb (Stone, IAEA, INDC(NDS)-0833, 2021).", "At Ir the calculation gives a contact hyperfine field of size 53.5 T.", "By Löwdin's projections in the DFT code, Ir's d orbitals hold 6.45 electrons, and dxy + dx²−y² − (dxz + dyz)/2 − dz² is +0.14, with z along the axis of Vzz. These counts move charge from anions to cations, so they compare only between sites with like neighbours, and to about 0.03 electron. A positive imbalance makes Vzz more positive, but uneven p orbitals, which aren't counted, often outweigh it.", "The isomer shift is against Ir metal, from the density at the nucleus by a straight line that is fitted to the measured shifts of 7 sites. So few sites make the known error itself unsure, and five of them are complex ions, which we calculated in salts of our own choice.", "The remaining notes are on the crystal's structure and ground state.", "In its magnetic order, a distortion strains the crystal by up to 0.6% and shifts atoms by up to 0.03 Å, which is averaged out in the structure that is given."]}, "run_times": {"this_property": ["r²SCAN single point with electric field gradients (36 atoms, 224 k-points, spin-polarised): 43 s on 16 vCPUs (Intel Xeon).", "r²SCAN single point with electric field gradients on a coarser k-mesh as a check (36 atoms, 108 k-points, spin-polarised): 68 s on 16 vCPUs (Intel Xeon).", "r²SCAN single point (36 atoms, 224 k-points, spin-polarised): 1.8 min on 16 vCPUs (AMD EPYC).", "Together these used 59 vCPU-minutes."]}}